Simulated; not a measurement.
{"formula": "Na2ZnSi2O6", "space_group": "Fdd2", "property": "band gap", "method": {"name": "HSE06, without phonons or spin–orbit coupling, but for the values that name the coupling", "program": "dft"}, "notes": ["HSE06's band edges were sought on its k-mesh, at points where the ground state's bands lie at or near their edges, and where its own levels pointed to a narrower gap. So a place that symmetry doesn't fix is usually taken from those bands, and is only rough.", "Coordinates of k are in the reciprocal axes of the conventional cell."], "structure": {"cell": {"a": 7.11, "b": 21.394, "c": 7.393}, "sites": [["Na", "16b", 0.0178, 0.1726, 0], ["Zn", "8a", 0, 0, 0.0242], ["Si", "16b", 0.0357, 0.1668, 0.548], ["O", "16b", 0.0275, 0.2677, 0.1326], ["O", "16b", 0.0473, 0.4216, 0.6524], ["O", "16b", 0.0963, 0.1184, 0.7143]], "relaxed_in": "r²SCAN", "starting_structure": "a measured one from the Crystallography Open Database"}, "values": {"band_gap_eV": 5.89, "gap_type": "indirect", "valence_top_at": "near k = (0.88, 0, 0)", "conduction_bottom_at": "Γ", "least_direct_gap_eV": 5.92, "least_direct_gap_at": "Γ", "band_gap_with_spin_orbit_eV": 5.88}, "ground_state": {"method": "r²SCAN", "program": "dft", "energy_above_hull_meV_per_atom": 0, "band_gap_eV": 4.61, "magnetic_order": "none"}, "notes_on_the_results": {"notes": ["The gap with spin–orbit coupling is HSE06's, less the 0.01 eV that the coupling takes from the gap in r²SCAN on this structure."], "on_the_method": {"known_error": "In our tests on crystals other than halides to which it gave 4 to 6 eV, HSE06 missed 14 measured band gaps by 0.4 eV on average, nearly always too narrow, and 28 edges of absorption by as much, either way."}}, "run_times": {"this_property": ["HSE06 single point with band energies (22 atoms, 25 k-points, bands at 6 k-points): 31 s on 16 vCPUs (AMD EPYC).", "r²SCAN+SOC single point with band energies (22 atoms, 48 k-points, with a search for the band edges over many further k-points): 39 s on 16 vCPUs (AMD EPYC).", "Together these used 19 vCPU-minutes.", "Of these, the runs added for a study of the band edges with spin–orbit coupling (methods run: r²SCAN+SOC) used 10 vCPU-minutes.", "A calculation may also rest on runs that weren't added for it."]}}